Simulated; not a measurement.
{"formula": "KSrFeCmO6", "space_group": "F-43m", "property": "optical response and colour of a metal", "method": {"name": "r²SCAN+U (U = 2.5 eV on Fe)", "program": "dft", "known_error": "In our tests on 21 metals, its reflectance near 633 nm missed the measured one by 4 percentage points in the median, but by 19 to 28 in copper, TiN and AuAl₂, and in an earlier test by 38 in VN."}, "notes": ["The spectrum is that of independent particles, without local fields or spin–orbit coupling. The free electrons' damping isn't calculated, but taken as 0.1 eV. The transitions between bands are smeared by 0.1 eV, and their lifetimes, which would smooth peaks and dips, are left out.", "A reflectance is a flat surface's at normal incidence, and the colour is that of its mirror reflection in daylight. They and ε are means over polarisations. The film is free-standing and has that mean ε, and the sunlight is AM1.5G. The sphere is far smaller than the wavelength, and a value for a range is a mean over photon energy.", "These are the figures of the magnetic order that is given, and can change much with that order. The plasma energy and colour can be far off if the moments are false. Correlation, which makes the electrons of a narrow f band heavier, is left out, so the real plasma energies are probably lower. r²SCAN+U misplaces the f levels of Cm, so the transitions from or to them are unreliable.", "The remaining notes are on the crystal's structure and ground state.", "Nearly all the compounds of Cm from which the hull is built are copies of like elements' compounds, so a missing competing phase is likelier than usual.", "The ground state's two gaps alone don't show whether spin–orbit coupling has inverted the bands.", "r²SCAN+U can choose the wrong magnetic order, or give one to a crystal that really has none."], "caution": "Some of these results are doubtful; see the notes after them.", "structure": {"cell": {"a": 8.088}, "sites": [["K", "4a", 0, 0, 0], ["Sr", "4b", 0.5, 0.5, 0.5], ["Fe", "4c", 0.25, 0.25, 0.25], ["Cm", "4d", 0.75, 0.75, 0.75], ["O", "24g", 0.0085, 0.25, 0.25]], "relaxed_in": "r²SCAN+U (U = 2.5 eV on Fe)", "starting_structure": "a guess, made by putting other elements into another crystal's structure, with its cell estimated from like compounds, by learned potentials and a fit to DFT's volumes"}, "values": {"unscreened_plasma_energy_of_free_electrons_eV": null, "lowest_plasmon_eV": null, "interband_onset_eV": 0.68, "reflectance_percent": {"450 nm": 24, "550 nm": 33, "633 nm": 42, "650 nm": 46}, "permittivity_at_633_nm": {"ε1": -1.4, "ε2": 7.3}, "interband_ε2": {"0.5 eV": 0.39, "0.75 eV": 2.0, "1 eV": 13, "1.25 eV": 18, "1.5 eV": 16, "2 eV": 6.6, "3 eV": 4.9, "5 eV": 1.5}, "plasmonic_quality_−ε1/ε2_at_633_nm": 0.19, "colour_CIELAB": {"L*": 63, "a*": 5, "b*": 12, "C*": 13}, "sunlight_absorbed_by_an_opaque_piece_percent": 61, "daylight_through_a_10_nm_film_percent": 55, "absorption_of_a_small_sphere_in_water_um2_per_um3": {"400 to 700 nm": 25, "700 to 1350 nm": 5.7}, "mean_interband_ε2_from_800_to_2500_nm": 11}, "ground_state": {"method": "r²SCAN+U", "program": "dft", "energy_above_hull_meV_per_atom": 78, "magnetic_order": "ferromagnetic"}, "notes_on_the_results": {"notes": ["In this method it is a semimetal, whose few free carriers depend on how the Fermi level is smeared. Their plasma energy comes out under 0.1 eV, which is too rough to count as a value, and the plasmon gets none either.", "Up to 8 eV, the mean ε₂ of the transitions between bands has local peaks of 19 at 1.2 eV, 6.0 at 3.9 eV and 2.6 at 5.4 eV. It first reaches 1 at 0.68 eV.", "Between 0.5 and 5 eV, a small sphere of it in water absorbs with its most prominent peak at 4.22 eV, where its cross-section for each volume is 70 μm² per μm³ and ε is −0.31 + 3.6i. The sphere's plasmon needs ε₁ near −3.5 and a small ε₂.", "The remaining notes are on the crystal's structure and ground state.", "The Fe ions lie on a symmetry axis and, by a rough count from the net moment, may have their d level partly filled, and no run started from a Jahn–Teller distortion that alternates from ion to ion. So r²SCAN+U could have missed a gap that needs such a distortion, or an order of the orbitals or charges.", "The crystal comes out as a metal with its U, which suits insulators: a U favours moments, and an order of charges or orbitals that would open a gap can be missed."]}, "run_times": {"this_property": ["r²SCAN+U single point with independent-particle optics (10 atoms, 9×9×9 k-mesh, 64 empty bands, k·p interpolation between the k-points, spin-polarised): 10 min on 4 vCPUs (Intel Xeon)."]}}